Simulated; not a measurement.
{"fragment": "CH3F", "formula": "CH3F", "face": "Mo(111)", "about": "Part of a network of reactions for the thermal atomic layer deposition of Mo on itself. The slab was cut from the crystal at rev-vdW-DF2's lattice (a = 3.149 Å), and is 9.7 Å thick, with its lowest 50% of atoms held. In rev-vdW-DF2 its surface energy is 8% above that of the lowest face that was tried, (110). In rev-vdW-DF2's tests of this slab with Cl, CO and an adatom, a finer k-mesh than the energies' moved an energy of adsorption by up to 0.03 eV (1.5%), a wider cell (where the site was the same) by 0.010 eV (0.6%), and more held layers by 0.06 eV (3.7%), where the percentages are of those energies' mean size.", "method": "Plane-wave PAW DFT. rev-vdW-DF2 made the structures and vibrations, from starts that learned potentials proposed, and r²SCAN+rVV10, optB88-vdW and RPBE are single points on those structures. optB88-vdW is close kin to rev-vdW-DF2, so their agreement shows little, and RPBE has no dispersion, so it binds large fragments too weakly. A star marks what is adsorbed. Each fragment is alone in its cell on a clean face, where a film that grows is crowded and rough. Energies are electronic, with no zero-point energy unless they say so. The slab is Mo84, with its lowest 42 atoms held, in a cell of 1.20 nm² by 27.5 Å, with a dipole correction. Its k-mesh is 2×2 shifted for structures and 3×3 shifted for energies, which are extrapolated from a Gaussian smearing of 0.2 eV. Each energy had a search for lower electronic states. rev-vdW-DF2's also tested for a magnet, and the other methods have spin only where it found one. Free molecules and solids were relaxed in rev-vdW-DF2 too, in cells and meshes of their own, and each method has one cutoff for them and the slab. Atoms count as bonded within 1.22 times the sum of their covalent radii plus 0.1 Å, and hollows of different stacking aren't told apart. Wavenumbers are with the slab held still, so by the reduced mass the stretch of a bond to one of its atoms is too low, by up to about half where that atom is much the lighter.", "search": "The learned potential PET-MAD relaxed 40 starts, which were made by docking it at random sites. It then tried 16 changes to the lowest. Another learned potential relaxed 96 more starts. DFT relaxed 5 of the proposed structures.", "known_errors": ["Against 9 binding energies of H, O and small molecules on Ru, Rh and Ir, derived from measurements, the mean absolute error was 0.33 eV (29% of the mean size) in rev-vdW-DF2, 0.49 (43%) in r²SCAN+rVV10, 0.33 (29%) in optB88-vdW and 0.29 (25%) in RPBE. In rev-vdW-DF2, all of them were too strong. RPBE's error is mostly that of NH₃ and two alkanes, which it binds too weakly or not at all. In rev-vdW-DF2, 7 differences between them of over 0.2 eV (0.61 on average) were 25% off, and 100% had the right sign. So rev-vdW-DF2 missed our pass mark (0.2 eV and 25%, with differences under 50% off and 85% right in sign). Trends between faces are barely tested. No measured case had a halogen, a precursor or a large ligand, or was on Mo or a compound.", "A random 75 early fragments were searched again, about three times as hard and from another seed. In rev-vdW-DF2 that found a state over 0.1 eV lower (3% of a mean formation energy) in 6 of them, by at most 0.8 eV. The larger ones among them had had about 50 to 65 starts on PET-MAD, where later ones have 112."], "adsorption_energy_eV": {"reaction": "CH3F(g) → CH3F*", "rev-vdW-DF2": -0.4, "r²SCAN+rVV10": -0.52, "optB88-vdW": -0.44, "RPBE": -0.03, "range": "0.49 eV, 141% of their mean size (0.12 eV without RPBE)", "signs": "too near zero to tell"}, "formation_energy_eV": {"reaction": "CH4(g) + HF(g) → CH3F* + H2(g)", "rev-vdW-DF2": 0.71, "r²SCAN+rVV10": 0.68, "optB88-vdW": 0.63, "RPBE": 1.18, "range": "0.55 eV, 69% of their mean size (0.08 eV without RPBE)", "signs": "agree"}, "desorption": {"about": "Whole, by detailed balance with an ideal gas, assuming that every collision sticks with no barrier, on 15 sites a nm². It may react sooner. The adsorbate's atoms vibrate harmonically on a rigid slab, with imaginary modes and those under 50 cm⁻¹ raised to that, which understates the entropy of what is loosely bound.", "°C": [200, 300, 400], "rev-vdW-DF2_zero_point_change_on_adsorbing_eV": 0.02, "free_energy_of_adsorption_at_10_Pa_eV": {"rev-vdW-DF2": [0.63, 0.82, 1.02], "r²SCAN+rVV10": [0.5, 0.7, 0.89], "optB88-vdW": [0.58, 0.78, 0.97]}, "log10_rate_constant_per_s": {"rev-vdW-DF2": [10.8, 11.3, 11.7], "r²SCAN+rVV10": [9.5, 10.2, 10.7], "optB88-vdW": [10.3, 10.9, 11.3], "range": [1.3, 1.1, 1.0]}, "unbound_at_this_structure_or_too_weakly_bound_for_a_rate_in": ["RPBE"]}, "in_rev-vdW-DF2": {"bonded": "F to 1 Mo", "bonds_to_the_slab_Å": {"F5–Mo(s)": [2.38]}, "own_bonds_Å": {"C1–H2": 1.1, "C1–H3": 1.09, "C1–H4": 1.1, "C1–F5": 1.43}, "bader_charge_e": -0.05, "bader_charges_e": {"C1": 0.47, "H2": 0.05, "H3": 0.05, "H4": 0.05, "F5": -0.67}, "work_function_eV": {"clean": 4.27, "with_it": 3.76}, "d_band_centre_of_the_bonded_atoms_when_clean_eV": -0.09, "largest_move_of_a_slab_atom_Å": 0.05, "wavenumbers_cm-1": "41 46 60 86 126 162 897 1137 1138 1408 1417 1427 2952 3052 3071", "poses_and_their_eV_above_it_on_the_structures_mesh": [["F to 1 Mo", 0.0], ["no bond to the slab", 0.25]], "structure_Å": "C1 0.00 0.00 3.07; H2 -0.05 1.09 2.92; H3 0.13 -0.27 4.12; H4 -0.86 -0.50 2.61; F5 1.17 -0.46 2.39; Mo(s) 1.56 -0.58 0.04"}, "run_times": ["a search for a fragment's poses with the learned potential PET-MAD (89 atoms): 150 s on 16 vCPUs (AMD EPYC).", "relaxations with a learned potential, and not DFT (89 atoms): 12 s on one shared H100.", "rev-vdW-DF2 relaxation of a slab, 6 runs (84 to 89 atoms): 71 to 829 s each on 16 vCPUs (AMD EPYC, Intel Xeon).", "rev-vdW-DF2 single point on a slab, with a search for lower electronic states, 3 runs (84 to 89 atoms): 73 to 595 s each on 16 vCPUs (AMD EPYC, Intel Xeon).", "r²SCAN+rVV10 single point on a slab, with a search for lower electronic states, 2 runs (84 to 89 atoms): 220 to 247 s each on 16 vCPUs (AMD EPYC).", "optB88-vdW single point on a slab, with a search for lower electronic states, 2 runs (84 to 89 atoms): 70 to 122 s each on 16 vCPUs (AMD EPYC).", "RPBE single point on a slab, with a search for lower electronic states, 2 runs (84 to 89 atoms): 80 to 91 s each on 16 vCPUs (AMD EPYC).", "rev-vdW-DF2 force constants of an adsorbate by finite differences in the DFT code (89 atoms): 738 s on 16 vCPUs (AMD EPYC)."]}